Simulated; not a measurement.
{"formula": "SiSe2", "space_group": "I-42d", "property": "point defect", "of": {"defect": "Ni on Si's site"}, "method": {"name": "r²SCAN+rVV10 supercell at one k-point, searched from several starting structures in PBEsol, corrected for its size, and set against HSE06's band edges", "program": "VASP 6.6.1, with our DFT code for the band edges and the permittivity, and pydefect 0.10.1 for the correction", "known_error": "Twenty-nine levels of Ti to Cu, nearly all in tetrahedral semiconductors, were 0.2 eV from measured ones on average, but both in gaps of over 3.5 eV were 0.8 too high; formation energies were 0.5 eV off for Schottky and Frenkel pairs, nearly all in halides, and a like calculation of neutral oxygen vacancies was 0.8 eV off."}, "notes": ["Charges from +4 to −4 were calculated, in a supercell of 48 atoms whose images lie 11.6 Å apart. There, at one mean-value k-point, away from Γ, VASP relaxed 44 defect structures with PBEsol, and then, with r²SCAN+rVV10, the best at each charge that the defect held. A relaxation stops, often at its first step in the second functional, once it is predicted to gain under 4 meV more in the first or 8 meV in the second, and that gain is counted. One that runs out of steps may have up to 50 meV left. The size correction (after Kumagai and Oba) uses a static permittivity of 7.8 to 8.6 by axis.", "The remaining notes are on the crystal's structure and ground state.", "The gap in r²SCAN+rVV10 is typically 20 to 30% too narrow, by our tests."], "caution": "Some of these results are doubtful; see the notes after them.", "structure": {"cell": {"a": 5.784, "c": 9.17}, "sites": [["Si", "4a", 0, 0, 0], ["Se", "8d", 0.2334, 0.25, 0.125]], "relaxed_in": "r²SCAN+rVV10", "starting_structure": "a calculated one from the Alexandria database"}, "values": {"host_band_gap_eV": 3.27, "stable_charges": [1, 0, -1, -2], "transition_levels": [{"charges": "+1/0", "above_valence_band_eV": 0.28, "below_conduction_band_eV": 3.0}, {"charges": "0/-1", "above_valence_band_eV": 1.04, "below_conduction_band_eV": 2.23}, {"charges": "-1/-2", "above_valence_band_eV": 1.95, "below_conduction_band_eV": 1.32}], "formation_energy_with_fermi_level_at_valence_band_top_eV": {"+2": 1.7, "+1": 1.51, "0": 1.79, "-1": 2.83, "-2": 4.78, "-3": 8.37}, "formation_energy_with_fermi_level_in_mid_gap_eV": 1.19, "growth_for_these_energies": {"favours_the_defect": "most", "chemical_potentials_from_elements_at_0_K_eV": {"Ni": -0.57, "Si": -1.03}, "in_equilibrium_with": ["solid NiSe₂ from the Materials Project"]}, "unpaired_electrons": {"+1": null, "0": 2, "-1": null, "-2": 2}, "capture_of_a_carrier": {"charge_before": -2, "captures": "hole", "zero_phonon_line_eV": 1.95, "relaxation_energy_eV": 0.27, "mean_phonon_energy_meV": 32, "huang_rhys_factor": 8.4, "classical_barrier_to_nonradiative_capture_eV": 2.64, "emission_peak_if_radiative_eV": 1.68, "emission_width_at_300_K_eV": 0.29}}, "ground_state": {"method": "r²SCAN+rVV10", "program": "our DFT code", "energy_above_hull_meV_per_atom": 0, "magnetic_order": "none"}, "notes_on_the_results": {"notes": ["Aligned by the mean electrostatic potential, HSE06's valence-band top lies 0.31 eV below r²SCAN+rVV10's, and its conduction-band bottom 0.23 eV above r²SCAN+rVV10's, whose gap is 2.74 eV with the supercell's settings. Unless it is said below, a deep level stays put while those edges move, so its depth changes by that edge's shift.", "At a charge of −2, with two unpaired electrons and 78% of the atoms' spin on one Ni, it has 4 Se at 2.36 Å, where Si had 4 Se at 2.29 Å. At a charge of −1, with three unpaired electrons and 60% of the atoms' spin on one Ni, it has 4 Se at 2.31 Å, where Si had 4 Se at 2.29 Å. At a charge of 0, with two unpaired electrons and 59% of the atoms' spin on one Ni, it has 4 Se at 2.28 Å, where Si had 4 Se at 2.29 Å. At a charge of +1, with one unpaired electron and 54% of the atoms' spin on one Ni, it has 4 Se at 2.26 Å, where Si had 4 Se at 2.29 Å.", "At a charge of −2 the defect can capture a hole from the valence-band top, which frees 1.95 eV. The atoms then move, by 3.3 amu^½ Å in mass-weighted distance, and give 0.27 eV to phonons, so the emission peaks at 1.68 eV. Of that relaxation, 0.08 eV is the correction for the cell's size, mostly for the ions' polarisation beyond it. The motion and its forces are only those within the cell. By the forces that set off that motion, the phonons' mean energy is 32 meV, and so the Huang–Rhys factor is 8.4. That makes the band 0.22 eV wide at half its height in the cold, and 0.29 eV at 300 K. The two states' parabolas cross 2.6 eV up, which is the classical barrier to capture without light. Any error in HSE06's gap passes into these energies. Stiff modes rule the phonons' mean energy, so the Huang–Rhys factor is a lower bound. This isn't the light of a transition within Ni's own d or f shells, which wasn't calculated. In our tests in GaN, this method's emission peaks were 0.15 to 0.9 eV too low.", "Where Ni has a partly filled d or f shell, its levels are less sure, since r²SCAN misplaces such a shell. The spin isn't settled, since with three unpaired electrons the charge of +1 lies only about 0.01 eV higher than with one; and with one unpaired electron the charge of −1 lies only about 0.15 eV higher than with three.", "With the Fermi level at the valence-band top, the formation energy is 3.70 eV at a charge of +4, 2.57 eV at +3 and 12.35 eV at −4. By these runs those charges are never stable, and in a larger cell the defect may not keep them.", "With the Fermi level less than 0.88 eV below the conduction-band bottom its energy is below zero, so it would form until it had pushed the Fermi level back.", "At a charge of +2, where it isn't stable, the last carriers may be the band's own, which only so small a cell holds near the defect. The size correction reaches 2.2 eV, so the energy at a charge of −3 is less sure. The level (+1/0) lies inside r²SCAN's own valence band, and would leave the gap if it moved with that edge to HSE06's. Only the nearest neighbours are listed, so longer bonds may be left out. HSE06 often makes so wide a gap too narrow, by a few tenths of an eV or, in the widest, by over 2 eV, so levels may lie further from one edge or both than is given, and one just inside the true gap may be missed. The edges' error also passes into the formation energies of charged states, and of those with a shallow or localised carrier.", "Another form of this crystal is 4 meV per atom lower, so this one may be unstable to a distortion that this supercell can't hold."]}, "run_times": {"this_property": ["Our DFT code, r²SCAN single point, 2 runs (6 atoms): 6 s (75 k-points) and 8 s (245 k-points) on 4 vCPUs (AMD EPYC).", "Our DFT code, r²SCAN single point with band energies, 3 runs (6 atoms, 75 k-points): from 7 s (bands at 17 k-points) to 12 s (bands at 60 k-points) on 4 vCPUs (AMD EPYC), summing to 27 s.", "Our DFT code, HSE06 single point with band energies (6 atoms, 75 k-points, bands at 4 k-points): 46 s on 16 vCPUs (Intel Xeon).", "Our DFT code, r²SCAN single point with band energies (6 atoms, 5×5×5 k-mesh, bands at 4 k-points): 12 s on 4 vCPUs (Intel Xeon).", "Our DFT code, r²SCAN DFPT Γ-point phonons, permittivity and Born charges with their ground state (6 atoms, 5×5×5 k-mesh, further k-points of its own for the field's response): 9 s on 16 vCPUs (AMD EPYC).", "pydefect, finite-size charge corrections, 56 runs: 1 to 3 s each on 4 vCPUs (AMD EPYC), summing to 2.1 min.", "Its runs, timed or not, include those on the perfect crystal, and any on an element, but not those behind its hull of competing phases."]}}